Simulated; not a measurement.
{"formula": "CaNi2RhGa4", "space_group": "R-3m", "property": "Bader charges", "method": {"name": "r²SCAN, with Bader's analysis of the density", "program": "our DFT code", "known_error": "In our tests on over 100 crystals, our DFT code's and VASP's mean charges of an element differed by 0.01 e in the median, and by about 0.3 e at most, in perchlorates, where our DFT code's match a calculation with all the electrons."}, "notes": ["Sites are numbered by element in the order of the structure's list, and are given only where an element's atoms differ by 0.05 e or more.", "A Bader charge is not an oxidation state: in a salt it's usually smaller, and in an alloy it also counts how the atoms share the space.", "Our own script averages the atoms' charges, and gives any maximum of the density on a bond between two like atoms of a non-metal or metalloid to those atoms.", "Electrons between the atoms, as in an electride, count as an atom's unless the density has a maximum there."], "values": {"mean_charges_e": {"Ca": 1.38, "Ni": -0.41, "Rh": -0.75, "Ga": 0.05}, "charges_of_unlike_sites_e": {"Ga1": 0.42, "Ga2": -0.32}, "mean_basin_volumes_Å3": {"Ca": 15.1, "Ni": 14.7, "Rh": 16.1, "Ga": 17.5}}, "structure": {"cell": {"a": 4.056, "c": 27.459}, "sites": [["Ca", "3a", 0, 0, 0], ["Ni", "6c", 0, 0, 0.2265], ["Rh", "3b", 0, 0, 0.5], ["Ga", "6c", 0, 0, 0.1299], ["Ga", "6c", 0, 0, 0.4058]], "relaxed_in": "r²SCAN", "starting_structure": "a calculated one from the Alexandria database"}, "ground_state": {"method": "r²SCAN", "program": "our DFT code", "energy_above_hull_meV_per_atom": 80, "magnetic_order": "none"}, "run_times": {"this_property": ["Our DFT code, r²SCAN single point with Bader charges (8 atoms, 722 k-points): 27 s on 4 vCPUs (AMD EPYC)."]}}